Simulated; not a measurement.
{"formula": "FeAuO4", "space_group": "I4_1md", "property": "altermagnetism and spin splitting", "method": {"name": "r²SCAN+U (U = 2.5 eV on Fe)", "program": "dft", "known_error": "Its classing of a given order agreed with a second analysis for all 137 antiferromagnets in our tests, and r²SCAN overstated the largest splitting by 40% in the one metal that we set against photoemission (Yang et al., arXiv:2405.12575)."}, "notes": ["The remaining notes are on the crystal's structure and ground state.", "In our tests on oxides, the gap in r²SCAN with a U missed measured ones by 0.5 eV on average, and was about as often too wide as too narrow.", "r²SCAN+U can choose the wrong magnetic order, or give one to a crystal that really has none."], "values": {"is_altermagnet": true, "largest_spin_moment_within_a_sphere_μB": 3.87, "wave_type": "d", "mean_splitting_in_the_top_1_eV_of_filled_states_eV": 0.073, "mean_splitting_in_the_bottom_1_eV_of_empty_states_eV": 0.1, "largest_splitting_in_those_filled_states_eV": 0.419, "is_clearly_below_other_sorts_of_order": true, "best_other_order_less_best_altermagnet_meV_per_magnetic_atom": 40}, "structure": {"cell": {"a": 6.439, "c": 6.305}, "sites": [["Fe", "4a", 0, 0, 0], ["Au", "4a", 0, 0, 0.4829], ["O", "8b", 0, 0.1903, 0.7416], ["O", "8b", 0, 0.1949, 0.2386]], "relaxed_in": "r²SCAN+U (U = 2.5 eV on Fe)", "starting_structure": "a calculated one from the Alexandria database"}, "ground_state": {"method": "r²SCAN+U", "program": "dft", "energy_above_hull_meV_per_atom": 135, "magnetic_order": "antiferromagnetic"}, "notes_on_the_results": {"notes": ["In the calculated order, spins are opposed in all of the Fe–Fe pairs at 3.58 Å. The real crystal's pattern can be another.", "It is an altermagnet, of d-wave type. No translation or inversion takes one spin's atoms to the other's, but a fourfold screw rotation does. So the two spins' bands are split, with a sign that changes across two surfaces through Γ. Of the orders that were searched, the best that isn't an altermagnet lies 40 meV per Fe higher. That compares the best order of each sort on the structure and k-points of the search's rougher runs, and so leaves out what each gains by relaxing. An order that alternates from cell to cell is no altermagnet. For each of the 3 distinct ways to double the cell, the one that is most like this order was also run, with no atom moved from this order's own relaxed structure. The lowest of those, which alternates across the (101) planes, lies 42 meV per Fe higher. The energy that is given for the best other order counts the lowest of the doubled cells too.", "The splittings leave out spin–orbit coupling, and are between each band and the same band of the other spin at its k-point. A mean splitting is over a mesh of 1,009 k-points that is skewed to keep off the planes where symmetry allows no splitting. The largest splitting found in the top 1 eV of the filled states is 0.42 eV, between −0.94 and −0.52 eV from the valence top, at a point near k = (0.63, 0.01, 0.26). Bands are paired in order of energy, which understates a splitting where they cross. Here k is in the reciprocal axes of the conventional cell.", "The remaining notes are on the crystal's structure and ground state.", "The crystal's relaxation began in space group Fdd2 with 12 atoms in the primitive cell, and ended within 0.03 Å of the higher symmetry of space group I4_1md."]}, "run_times": {"this_property": ["r²SCAN+U single point with band energies (12 atoms, 256 k-points, bands at 504 k-points, spin-polarised): 50 s on 16 vCPUs (AMD EPYC).", "r²SCAN+U single point, 4 runs (spin-polarised): from 15 s (12 atoms, 6×6×6 k-mesh) to 21 s (24 atoms, 108 k-points) on 16 vCPUs (AMD EPYC), summing to 75 s.", "Together these used 33 vCPU-minutes."]}}